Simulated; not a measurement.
{"formula": "KNaThCl6", "space_group": "P-31c", "property": "orbital make-up of the electronic states", "method": {"name": "r²SCAN+rVV10, with Löwdin's projections of the states", "program": "our DFT code", "known_error": "In our tests on 61 crystals, our DFT code and VASP agreed within 0.05 eV on a centre and 1 point on a share nine times in ten, but another choice of orbitals often changes a share by 10 to 60% of itself, and typically moves a centre by 0.1 eV, or by 0.3 for an early metal's d and 0.7 for a metal's p."}, "notes": ["Our DFT code projects the states on free atoms' orbitals, made orthogonal by Löwdin's method, and our own script averages over energy, so counts and shares are approximate.", "A shell's centre is the mean energy of the middle 80% of its filled states, over all its element's atoms, and its marks are the means around their 10% and 90% points. Its count includes its share of the bonds, so a formally empty shell has one too.", "Energies are from the valence-band top, and states are counted down to −12 eV, or −17 for K 3p, Th 6d and Cl 3p. A shell may have gaps between its marks, so its centre is a mean and needn't be a level. Weight in a distant band can pull a mark far out, and the centre too.", "The shares of the highest filled and the lowest empty state are means over any states that are degenerate with them. Those within 0.3 eV can differ, since a flatter band nearby can outweigh that state.", "In reality the 5f states of Th are much changed by spin–orbit coupling and by correlation, which are left out, so their figures are only a rough guide.", "The rest of the states lies in shells that aren't named, such as most elements' outer s, or in no orbital, as between the atoms. Most metals' empty p shells aren't projected on, so their neighbours' counts and shares take in part of that weight.", "The d shell of Th is wide enough to take in part of the neighbours' states, so its weight in the filled states can be too high.", "The f shell of Th is empty in the free atom, so its count is mixed in from other states, and its weight in the filled states depends much on the projection.", "r²SCAN puts the empty f levels of Th too low, so their share of the lowest empty states can be too high.", "These states are calculated without spin–orbit coupling, which would split Th 5f and Th 6d.", "The remaining notes are on the crystal's structure and ground state.", "The gap of a halide in r²SCAN+rVV10 is typically 25 to 35% too narrow, by our tests."], "values": {"filled_shells": {"K 3p": {"electrons_per_atom": 6.0, "centre_eV": -10.66, "lower_mark_eV": -10.7, "upper_mark_eV": -10.6}, "Th 6d": {"electrons_per_atom": 2.0, "centre_eV": null, "lower_mark_eV": null, "upper_mark_eV": -1.0}, "Th 5f": {"electrons_per_atom": 0.6, "centre_eV": -0.54, "lower_mark_eV": -1.0, "upper_mark_eV": -0.3}, "Cl 3p": {"electrons_per_atom": 5.5, "centre_eV": -0.8, "lower_mark_eV": -1.8, "upper_mark_eV": -0.1}}, "shares_within_0.3_eV_of_the_valence_band_top_percent": {"Cl 3p": 98, "Th 5f": 1, "the rest": 1}, "shares_within_0.3_eV_of_the_conduction_band_bottom_percent": {"Th 5f": 96, "Cl 3p": 2, "the rest": 2}, "shares_of_the_highest_filled_state_percent": {"Cl 3p": 99, "Th 5f": 1}, "shares_of_the_lowest_empty_state_percent": {"Th 5f": 98, "the rest": 2}}, "structure": {"cell": {"a": 7.111, "c": 12.913}, "sites": [["K", "2b", 0, 0, 0], ["Na", "2c", "1/3", "2/3", 0.25], ["Th", "2d", "2/3", "1/3", 0.25], ["Cl", "12i", 0.0089, 0.3679, 0.6321]], "relaxed_in": "r²SCAN+rVV10", "starting_structure": "a calculated one from the Alexandria database"}, "ground_state": {"method": "r²SCAN+rVV10", "program": "our DFT code", "energy_above_hull_meV_per_atom": 47, "magnetic_order": "none"}, "notes_on_the_results": {"notes": ["Part of Th 6d lies far down, among the s bands, which pull its lower mark down to −13.1 eV, and can pull its centre too, which comes out at −3.32 eV, so neither is given as a value.", "The highest energy at which K 3p holds most of the states is −10.60 eV, and the next band begins 8.60 eV above that."]}, "run_times": {"this_property": ["Our DFT code, r²SCAN+rVV10 single point with density of states (18 atoms, 48 k-points, 405-point k-mesh for the density of states): 28 s on 16 vCPUs (Intel Xeon)."]}}